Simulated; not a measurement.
{"formula": "FePt3", "space_group": "Pm-3m", "property": "relaxed structure and ground state", "method": {"name": "PBEsol", "program": "dft", "in_general": "The crystal is relaxed with density functional theory in a plane-wave PAW code, using PBEsol, a GGA functional, with spin. DFT starts from a learned potential's guess (PET-MAD or PET-OMat) where that lies near the starting structure, and from the starting structure too where the guess goes far. A few collinear magnetic orders are tried wherever a moment survives, and the relaxation keeps the starting symmetry unless such an order lowers it. All this is at 0 K, for perfectly ordered crystals, without zero-point energy, spin–orbit coupling, a Hubbard U or long-range dispersion forces."}, "values": {"volume_Å3_per_atom": 14.29, "density_g_per_cm3": 18.62, "formation_energy_eV_per_atom": -0.192, "band_gap_eV": 0.0, "magnetic_order": "antiferromagnetic", "net_spin_moment_μB_per_formula_unit": 0.0, "largest_atomic_spin_moment_μB": 3.24}, "structure": {"cell": {"a": 3.852}, "sites": [["Fe", "1a", 0, 0, 0], ["Pt", "3c", 0, 0.5, 0.5]], "relaxed_in": "PBEsol", "starting_structure": "a measured one from the Crystallography Open Database", "before_relaxation": {"space_group": "Pm-3m", "cell": {"a": 3.864}, "sites": [["Fe", "1a", 0, 0, 0], ["Pt", "3c", 0, 0.5, 0.5]]}}, "measured": ["Measured at an unlisted temperature: a = 3.864 Å (The Canadian Mineralogist 13, 117, 1975; COD 9013737). The relaxed volume is 0.9% smaller."], "notes_on_the_results": {"notes": ["Relaxed FePt₃: space group Pm-3m, 4 atoms in the primitive cell, 14.29 Å³ per atom, 18.62 g/cm³", "Neighbours: Fe has 12 Pt at 2.72 Å [cuboctahedron]. Pt has 4 Fe at 2.72 Å and 8 Pt at 2.72 Å [cuboctahedron]. The shortest Fe–Fe distance is 3.85 Å.", "Formation energy: −0.192 eV per atom, from hcp Fe (space group P6_3/mmc, antiferromagnetic in PBEsol, unlike the real metal; PBEsol puts this form 37 meV per atom lower than bcc Fe) and fcc Pt (space group Fm-3m).", "Magnetism: antiferromagnetic, with no net moment. Spins are opposed in 2/3 of the Fe–Fe pairs at 3.85 Å and in 2/3 at 5.45 Å. The spins form alternating (110) layers, 2.7 Å apart. The moments within atomic spheres, whose radii are about 0.4 of each atom's shortest bond and so grow with it, are Fe ±3.24 μB.", "This is the lowest state found from six collinear starts. On the structure relaxed from parallel spins, rougher runs with fewer k-points give the states these energies in meV per Fe, by the share of Fe–Fe pairs that are opposed: this order (2/3 at 3.86 Å), −99; 1/3 at 3.86 Å, −81; all at 3.86 Å, −18.3; parallel, 0. With each relaxed and with the full k-points, this state lies 104 meV per Fe below parallel spins. The list leaves out the state without moments, which lies at +976.", "Band gap (PBEsol): none, so it is a metal. The density of states at the Fermi level, averaged over about 0.1 eV, is 0.85 per eV per atom."]}, "run_times": {"this_calculation": ["PBEsol single point, 10 runs: from 3 s (4 atoms, 9×9×9 k-mesh, light settings) to 17 s (8 atoms, 432 k-points, spin-polarised, light settings) on 4 vCPUs, summing to 71 s.", "PBEsol relaxation, 3 runs (spin-polarised): from 9 s (8 atoms, 320 k-points, 5 steps) to 12 s (4 atoms, 3,456 k-points, 4 steps) on 4 vCPUs, summing to 33 s.", "PBEsol single point (4 atoms, 9×9×9 k-mesh, spin-polarised, light settings): 3 s on 4 vCPUs (AMD EPYC).", "PBEsol single point with band energies (8 atoms, 784 k-points, bands at 194 k-points, spin-polarised): 16 s on 16 vCPUs (AMD EPYC).", "Together these used 11 vCPU-minutes."]}}